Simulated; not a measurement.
{"formula": "KCoF3", "space_group": "Pm-3m", "property": "the elastic constants, and the bulk, shear and Young's moduli", "method": {"name": "small strains, starting from the crystal as relaxed in RPBE", "program": "our DFT code", "run_in": "RPBE", "as_run": ["Our DFT code strained the relaxed crystal, in RPBE."], "in_general": "The cell is strained slightly along each independent direction, its atoms are relaxed, and the elastic constants are read from the stresses, in the ground state's own method and magnetic order. The moduli are Hill's means for a dense polycrystal at 0 K. They say how a perfect crystal gives at first, and nothing of when it yields or breaks. Our DFT code, VASP or ABINIT gives the forces and stresses, and our own scripts fit the constants to them. Outside our DFT code they also relax the atoms, and they correct VASP's stress for its cutoff."}, "notes": ["Our DFT code strained the relaxed crystal, in RPBE."], "values": {"bulk_modulus_in_GPa": null, "shear_modulus_in_GPa": null, "Young's_modulus_in_GPa": null}, "structure": {"cell": {"a": 4.201}, "sites": [["K", "1a", 0, 0, 0], ["Co", "1b", 0.5, 0.5, 0.5], ["F", "3c", 0, 0.5, 0.5]], "relaxed_in": "RPBE", "starting_structure": "a measured one from the Crystallography Open Database"}, "notes_on_the_results": {"notes": ["Stiffness: no result. This state's structure is not its own minimum, so it has no elastic constants."]}}